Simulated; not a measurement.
{"formula": "ZnRh2Se4", "space_group": "Fd-3m", "property": "point defect", "of": {"defect": "Br on Se's site"}, "method": {"name": "r²SCAN supercell at one k-point, searched from several starting structures in PBEsol, corrected for its size, and set against HSE06's band edges", "program": "VASP 6.6.1, with our DFT code for the band edges and the permittivity, and pydefect 0.10.1 for the correction"}, "notes": ["Charges from +1 to −1 were calculated, in a supercell of 56 atoms whose images lie 10.5 Å apart. There, at one mean-value k-point, away from Γ, VASP relaxed ten defect structures with PBEsol, and then, with r²SCAN, the best at each charge that the defect held. A relaxation stops, often at its first step in the second functional, once it is predicted to gain under 4 meV more in the first or 8 meV in the second, and that gain is counted. One that runs out of steps may have up to 50 meV left. The size correction (after Kumagai and Oba) uses a static permittivity of 15.4.", "Br₂ is taken as no richer than at 1000 K and 1 bar, and all else is at 0 K.", "Only the nearest neighbours are listed, so longer bonds may be left out."], "caution": "Some of these results are doubtful; see the notes after them.", "values": {"host_band_gap_eV": 1.33, "stable_charges": [1, 0], "further_charges_may_be_stable": true, "transition_levels": [{"charges": "+1/0", "above_valence_band_eV": 1.31, "below_conduction_band_eV": 0.02, "kind": "shallow donor"}], "formation_energy_with_fermi_level_at_valence_band_top_eV": {"+1": 0.07, "0": 1.39}, "formation_energy_with_fermi_level_in_mid_gap_eV": 0.74, "growth_for_these_energies": {"favours_the_defect": "most", "chemical_potentials_from_elements_at_0_K_eV": {"Br": -1.09, "Se": -0.76}, "in_equilibrium_with": ["solid Rh₂Se₃ from the Materials Project", "solid ZnSe from the Materials Project", "solid ZnBr₂ from the Materials Project", "solid Rh₃Se₄ (structure by analogy)"]}}, "structure": {"origin_choice": 2, "cell": {"a": 10.454}, "sites": [["Zn", "8a", 0.125, 0.125, 0.125], ["Rh", "16d", 0.5, 0.5, 0.5], ["Se", "32e", 0.2623, 0.2623, 0.2623]], "relaxed_in": "r²SCAN", "starting_structure": "a calculated one, made by putting other elements into a structure from the Materials Project or the Crystallography Open Database and relaxing it with the learned potential PET-OMat"}, "ground_state": {"method": "r²SCAN", "program": "our DFT code", "energy_above_hull_meV_per_atom": 5, "magnetic_order": "none"}, "notes_on_the_results": {"notes": ["Aligned by the mean electrostatic potential, HSE06's valence-band top lies 0.40 eV below r²SCAN's, and its conduction-band bottom 0.28 eV above r²SCAN's, whose gap is 0.65 eV with the supercell's settings. Unless it is said below, a deep level stays put while those edges move, so its depth changes by that edge's shift.", "The level (+1/0) is shallow: no deeper state of its electron was found by a search that began in PBEsol, and a hydrogen-like model with a calculated band mass of 0.32 free-electron masses binds it by roughly 0.018 eV.", "At a charge of +1, it has 3 Rh at 2.60 Å and 1 Zn at 2.63 Å, where Se had 1 Zn at 2.49 Å and 3 Rh at 2.49 Å.", "These energies put the crystal 5 meV per atom above its competing phases of other formulas, which is within the functional's error, so it is taken as level with them, which narrows the chemical potentials' range or fixes them.", "This method can miss carriers that trap themselves on low-spin Co in its oxides, so it may miss one on Rh here, and a shallow level may in truth be deep. At a charge of −1 the extra electrons spread widely from each of the search's usual starting structures that settled in PBEsol, whose conduction band lies too low. So four distorted starting structures were relaxed again at a k-point where that band lies 0.30 eV higher. None gave a settled structure with those electrons localised in the gap. A DX centre isn't ruled out.", "With the Fermi level at the valence-band top, the formation energy is 3.19 eV at a charge of −1. By these runs that charge is never stable, and in a larger cell the defect may not keep it.", "The remaining notes are on the crystal's structure and ground state.", "At its size, the gap in r²SCAN is typically 20 to 40% too narrow, by our tests, and can be under half the real one."], "on_the_method": {"known_error": "Twenty donors' levels were 0.15 eV from measured ones on average, but the seven deeper than 0.1 eV were 0.4 off and the worst 1.4; formation energies were 0.5 eV off for Schottky and Frenkel pairs, nearly all in halides, and a like calculation of neutral oxygen vacancies was 0.8 eV off."}}, "run_times": {"this_property": ["Our DFT code, r²SCAN single point (14 atoms, 3×3×3 k-mesh): 6 s on 4 vCPUs (AMD EPYC).", "Our DFT code, HSE06 single point with band energies (14 atoms, 4×4×4 k-mesh, bands at 3 k-points): 89 s on 16 vCPUs (AMD EPYC).", "Our DFT code, r²SCAN single point with band energies (14 atoms, 4×4×4 k-mesh, bands at 4 k-points): 9 s on 4 vCPUs (Intel Xeon).", "Our DFT code, r²SCAN DFPT Γ-point phonons, permittivity and Born charges with their ground state (14 atoms, 5×5×5 k-mesh, further k-points of its own for the field's response): 72 s on 16 vCPUs (AMD EPYC).", "pydefect, finite-size charge corrections, 10 runs: 2 to 4 s each on 4 vCPUs (AMD EPYC), summing to 24 s.", "Its runs, timed or not, include those on the perfect crystal, and any on an element, but not those behind its hull of competing phases."]}}